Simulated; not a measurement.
{"formula": "Fe2CoGe", "space_group": "F-43m", "property": "barrier to an atom's migration", "of": {"atom": "Fe", "mechanism": "vacancy", "path": "the easiest"}, "method": {"name": "r²SCAN in a supercell, on paths from nudged elastic bands in the learned potential PET-OMat", "program": "The DFT code, with UPET 0.3.1 and ASE 3.30 for the paths", "known_error": "For vacancies in eight pure metals in our tests, plain r²SCAN missed measured barriers by 0.12 eV on average."}, "notes": ["The barrier is the least energy, above the lowest form of one isolated vacancy, at which the hops that were found join into an endless path. The energy to make the vacancy, its binding to other defects, and zero-point motion are left out.", "The supercell has 64 atoms and repeats every 9.9 Å, with the crystal's lattice held. The vacancy is neutral, since the crystal is a metal.", "The potential's own figures come from structures that the learned potential PET-OMat relaxed and DFT didn't. The potential was trained on PBE.", "For such a defect a potential can be much farther from DFT than for a simple ion in a salt. PET-OMat takes no spins as input, and learned mostly from parallel ones.", "An element's sites are numbered in the order in which the structure lists them.", "The search follows a limited number of forms and hops, and can miss a lower path.", "Fixed settings of the search for hops, unless a run says otherwise: BFGS relaxes the defect's forms to 0.015 eV/Å or for 150 steps, whichever comes first. Each hop is first relaxed halfway along, in up to 5 of the roomiest ways past the atoms in between. Only hops that may bear on a barrier, and a few more, get a band, by one of those ways. Another way gets one only if its middle lies below that band's top, so a lower way can be missed. A band starts with 5 to 9 images between its ends, and has springs of 1 eV/Å² and the improved tangent. FIRE moves it to 0.3 eV/Å or for 25 steps, and then, with its top image climbing and looser limits for the others, to 0.04 eV/Å or for 80 steps. A band that passes a resting place is split there. A top image that hasn't settled is then moved on its own, by BFGS. A hop is given up if its ends relax to other places, if over 0.12 eV/Å is left on its top image, or if an atom jumps over 2.2 Å between images. In a larger cell BFGS relaxes each form and saddle to 0.01 eV/Å or for 110 steps, with a saddle kept from moving along its unstable mode, or along its band if none is found. It counts as lost there if its fastest atom's distance to one of its 4 nearest neighbours changes by over 0.3 Å. Any band still running 120 minutes into the search is stopped, and so is any relaxation at 180 minutes.", "Fixed settings of the denser bands in PET-OMat: up to 12 hops that still have no saddle, and may decide the easiest path or the barrier that was asked for, get such bands from two starts, and keep the lower. Those have 7 to 35 images between their ends, whatever number the run has set, and springs of 5 eV/Å². FIRE moves them whole for up to 250 steps, and only then do their top images climb, by BFGS. They are given up 220 minutes into the search, and in this potential the search's other two limits on time are 180 minutes longer than usual.", "Fixed settings of DFT's correction of a hop: it takes up to 10 quasi-Newton steps, which start from the potential's force constants and move no atom over 0.2 Å. They end once the next is predicted to change the energy by under 0.02 eV, or 0.06 after the last that is allowed, and that change is added. A saddle whose first forces reach 0.15 eV/Å (rms) is also tested by a step off it, if any step is left.", "The remaining notes are on the crystal's structure and ground state.", "r²SCAN puts the magnetic metals Cr, Fe and Co too low in energy beside many of their compounds, so one that has been made can seem unstable, most of all where that element is among its competing phases.", "r²SCAN can give a metal moments that are too large, or that the real one lacks, and can choose the wrong order."], "caution": "Some of these results are doubtful; see the notes after them.", "values": {"barrier_eV": 1.02, "path_crosses_the_crystal": "in all three directions", "hops_calculated_in_DFT": [{"between": "Fe1 and Fe2", "length_Å": 2.46, "direction": "along ⟨111⟩", "saddle_above_the_lowest_form_eV": 1.02}], "energy_above_the_lowest_form_eV": {"Fe1": 0.0, "Fe2": 1.02}, "neighbours_of_the_moving_atom": {"at_the_limiting_saddle": "3 Co at 2.44 Å and 3 Ge at 2.44 Å", "nearest_other_atom_there": "Fe at 2.78 Å", "nearest_Co_there_had_they_not_moved": "2.49 Å", "nearest_Co_when_it_is_on_its_lattice_site": "4 at 2.46 Å"}, "by_the_learned_potential_alone": {"barrier_without_size_correction_eV": 1.36, "energies_along_the_limiting_hop_without_size_correction_eV": [0.0, 0.3, 0.86, 1.19, 1.36, 1.13, 0.89], "limiting_hop_bows_by_Å": 0.0}}, "structure": {"cell": {"a": 5.692}, "sites": [["Fe", "4a", 0, 0, 0], ["Fe", "4c", 0.25, 0.25, 0.25], ["Co", "4b", 0.5, 0.5, 0.5], ["Ge", "4d", 0.75, 0.75, 0.75]], "relaxed_in": "r²SCAN", "starting_structure": "a calculated one from the Materials Cloud three-dimensional crystals database, as copied in the data set Massive Atomic Diversity"}, "ground_state": {"method": "r²SCAN", "program": "dft", "energy_above_hull_meV_per_atom": 47, "magnetic_order": "ferromagnetic"}, "notes_on_the_results": {"notes": ["As the potential relaxes it in this supercell, without DFT, the vacancy is lowest at Fe1. It is 0.89 eV higher at Fe2.", "For the vacancy, DFT's energy is that of a structure which the potential relaxed and DFT didn't, since DFT's forces on it were already small. Only hops between Fe's own sites were tried, though in an alloy a path through another element's may be lower.", "The barrier isn't corrected for the strain between the defect and its periodic copies, which is often worth 0.1 eV. The potential's correction, from a cell of 256 atoms (16.1 Å), wasn't applied, since the potential misses r²SCAN's energy for a form or saddle here by over 0.2 eV. The potential's own barrier is about the same in both cells, at 1.36 and 1.41 eV.", "The supercell's net moment is 93.5 μB with the vacancy at rest, and 93.9 at the saddle, where the moving Fe has 2.9. Each was started from one pattern of spins, and other states of the spins or orbitals, which weren't searched, could shift the barrier.", "On the potential's vacancy and saddle, r²SCAN found forces of 0.17 eV/Å (rms). Relaxing the saddle in r²SCAN moved atoms by up to 0.14 Å. That took 1 step for the saddle.", "In the supercell the potential has 1.36 eV for the saddle that limits its own easiest path, and on the same structures, with no atom moved, a second potential, MACE-MPA-0, has 1.04 eV."]}, "run_times": {"this_property": ["The learned potential PET-OMat, relaxations and nudged elastic bands for a vacancy's hops, then single points of the smaller cell in MACE-MPA-0 (63 atoms, at least 1 path, minima and saddles relaxed again with 255 atoms): 86 s on 16 vCPUs (AMD EPYC).", "The learned potential PET-OMat, finite-difference Hessian to precondition DFT's steps, 3 runs (63 atoms): 30 to 31 s each on 4 vCPUs (Intel Xeon), summing to 92 s.", "r²SCAN single point, 4 runs (63 atoms, 5×5×5 k-mesh, spin-polarised): 1.9 to 5.4 min each on 16 vCPUs (AMD EPYC), summing to 14 min.", "r²SCAN single point (63 atoms, 5×5×5 k-mesh, spin-polarised): 6.8 min on 32 vCPUs (AMD EPYC).", "r²SCAN single point, 2 runs (63 atoms, 5×5×5 k-mesh, spin-polarised): 99 s to 2.9 min each on 16 vCPUs (AMD EPYC).", "Together these used 9.1 vCPU-hours."]}}